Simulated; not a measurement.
{"formula": "ZnFeSnO4", "space_group": "Imma", "property": "surface energy and work function", "of": {"face": "(0 0 1)", "terminations": ["Zn, with 2 O at 0.81 Å beneath it as cut", "Sn2O4, with Zn at 1.24 Å beneath it as cut"]}, "method": {"name": "r²SCAN on a slab", "program": "dft", "known_error": "In our r²SCAN tests on four faces of Fe and Ni, work functions were 0.25 to 1.0 eV too low, and Fe's mean surface energy matched measurement; other magnets' are untested."}, "notes": ["The slab was started in the crystal's magnetic order, and no other was tried at the face.", "The surface stress is rough: in our test on one face of a metal, it went from 0.8 to 1.9 N/m with the mesh and the thickness.", "The moments are sizes, for each element's outermost atoms, however deep those lie. Each is within a sphere whose radius is about 0.4 of its atom's shortest bond, so a change in that bond at the face changes the value by that alone.", "The cut breaks 5.4 Fe–O (2.18 Å), 5.4 Sn–O (2.05 Å) and 5.4 Zn–O (2.02 Å) bonds per nm², for the two new faces together.", "The slab's two sides differ, so its energy and stress are their means, and any pair of numbers is in the order of the terminations.", "The slab's atoms weren't shaken in DFT, so any distortion that orders the orbitals at the face may have been missed. In our tests with a U on six faces whose ions have a choice of orbitals, shaking lowered two surface energies, by 12 and 23%.", "The slab is bare and stoichiometric. A learned potential (PET-OMat) chose its cut and starting positions, from which r²SCAN relaxed it, with its middle held. A reconstruction may have been missed, and no other thickness was tried.", "The values leave out spin–orbit coupling.", "The remaining notes are on the crystal's structure and ground state.", "Without a U, r²SCAN can turn an insulating oxide or halide with moments into a metal.", "r²SCAN can give a metal moments that are too large, or that the real one lacks, and can choose the wrong order."], "caution": "Some of these results are doubtful; see the notes after them.", "structure": {"cell": {"a": 5.952, "b": 6.271, "c": 8.792}, "sites": [["Zn", "4e", 0, 0.25, 0.6409], ["Fe", "4c", 0.25, 0.25, 0.25], ["Sn", "4a", 0, 0, 0], ["O", "8h", 0, 0.0138, 0.2333], ["O", "8i", 0.2349, 0.25, 0.002]], "relaxed_in": "r²SCAN", "starting_structure": "a calculated one from the Alexandria database", "slab": {"atoms": 56, "thickness_A": 17.6, "surface_cell": {"a": 5.95, "b": 6.27, "gamma": 90.0}}}, "values": {"mean_surface_energy_J_per_m2": 1.26, "work_function_eV": [3.41, 3.94], "mean_tensile_surface_stress_averaged_over_directions_N_per_m": 0.5, "outer_atoms_move_out_from_slab_middle_A": [{"Zn": -0.58}, {"O": -0.04, "Sn": -0.09}], "moment_within_spheres_of_topmost_atoms_μB": [{"Fe": 3.27}, {"Fe": 3.58}], "their_moment_within_spheres_in_the_crystal_μB": [{"Fe": 3.45}, {"Fe": 3.45}]}, "ground_state": {"method": "r²SCAN", "program": "dft", "energy_above_hull_meV_per_atom": 71, "magnetic_order": "antiferromagnetic"}, "notes_on_the_results": {"notes": ["In r²SCAN+U (U = 2.5 eV on Fe) the crystal has a gap of 0.46 eV. Here it's relaxed and cut without the U, which our slabs keep only for closed shells, or for magnets with a clear gap. The slab's d or f electrons may still have settled in other orbitals than the crystal's, which isn't checked directly."]}, "run_times": {"this_property": ["The learned potential PET-OMat, first guess at the structure, which DFT may not use (28 atoms): 15 s on 4 vCPUs (AMD EPYC).", "The learned potential PET-OMat, screening and relaxations of candidate slabs, 4 runs: from 80 s (at most 96 atoms, 1 face) to 5.5 min (at most 148 atoms, 5 faces) on 16 vCPUs (AMD EPYC), summing to 12 min.", "r²SCAN relaxation in a fixed cell, 5 runs (spin-polarised, cell with vacuum): from 4.6 min to 14 min (both of those: 84 atoms, 28 k-points, 6 steps) on 16 vCPUs (Intel Xeon), summing to 45 min.", "r²SCAN single point, 8 runs (spin-polarised): from 2.1 min (28 atoms, 756 k-points) to 14 min (84 atoms, 54 k-points, cell with vacuum) on 16 vCPUs, summing to 55 min.", "Together these used 30 vCPU-hours.", "These runs were for 5 cuts of its faces together."]}}